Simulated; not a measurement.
{"material": "amorphous SiO₂/largely crystalline HfO₂ with an oxide layer of 75% Mo and 25% Ti", "family": "dipole layers between amorphous silica and largely crystalline hafnia", "design": {"dopant": "Mo", "codopant": "Ti", "share": 25}, "added_cations_1e14_per_cm2": {"Mo": 5.44, "Ti": 1.81}, "method": "Learned potentials made this structure. NEP89 quenched the two films, and PET-MAD relaxed them, and then, with every mass set to 25 u, melted the middle of the stack at 5000 K, held it at 3200 K for 4.5 ps, cooled it to 1400 K in 9 ps and then to 100 K, and relaxed it. r²SCAN at 500 eV (PAW, Γ point, dipole correction) then relaxed it for up to 12 steps, towards 0.12 eV/Å. Atoms tagged 0 stayed where the potentials put them, and those tagged 2 moved as one body. The undoped stacks' and crystalline oxides' values were calculated beforehand in the DFT code, with the same PAW files. A threshold shift is the vacuum step of a blank, which is the same stack with a layer of HfO₂, less this stack's.", "check_against_measurements": "This method missed its check: for six elements, differences between mean shifts were 0.32 V off, where 0.25 was allowed and predicting no change gives 0.44. That supports a large change's direction, and not its size. The other quantities are unchecked. No measured shift was compared for Mo. Measured with Ti alone, in other stacks: about +0.25 V for 1 nm of its oxide (Maeng et al., Applied Physics Letters 96, 082905, 2010).", "limits": "There is no silicon channel, gate metal or fixed charge, and the layer was put at the interface by hand. The potentials have no explicit long-range electrostatics. PET-MAD's energies favour large dipoles more than r²SCAN's do, so it probably exaggerates differences between layers. The slab's free faces can set its gap. The melt's height is fixed by an assumed volume for each oxide, which the added thickness mostly repeats.", "note": "This is one small glass. Its step scatters from glass to glass by 0.6 to 1.2 V, depending on the layer, so only the mean of many is a prediction. A state's shares are as the DFT code divides it among the atoms, and another division would give other shares.", "zero_of_the_shifts": "The blank only adds HfO₂ to HfO₂, which should shift nothing, yet its vacuum step lies 0.26 ± 0.05 V from that of the stack with no layer, for an unknown cause. So the zero of these shifts is unsure by about that much, and those from the blank were mostly more negative than the measured ones.", "threshold_shift_of_all_cells_V": {"mean": -0.298, "standard_error": 0.073, "cells": 119, "mean_from_the_stack_with_no_layer": -0.015}, "left_out_of_the_mean_because": "the gap was under 0.2 eV", "r2SCAN": {"vacuum_step_hafnia_less_silica_eV": -3.138, "slab_gap_eV": 0.021, "highest_filled_state_shares": {"O": 0.96, "Si": 0.04, "Hf": 0.0, "Ti": 0.0, "Mo": 0.0}, "lowest_empty_state_shares": {"O": 0.31, "Si": 0.01, "Hf": 0.01, "Ti": 0.13, "Mo": 0.54}, "threshold_shift_V": 1.135, "largest_force_left_eV_per_angstrom": 0.057, "dopants": {"Mo": {"effective_coordination_number": 3.88, "oxygen_bond_angstrom": 1.795, "share_of_its_oxygens_on_Si": 0.19, "share_of_its_oxygens_on_Hf": 0.46}, "Ti": {"effective_coordination_number": 5.38, "oxygen_bond_angstrom": 1.958, "share_of_its_oxygens_on_Si": 0.0, "share_of_its_oxygens_on_Hf": 0.83}}, "Si_O_Si_bridges": 44, "oxygens_on_one_Si": 8, "O_O_bonds": 0}, "structure_from_the_learned_potentials": {"cell_angstrom": [10.5, 10.5, 31.0], "elements": "O O Si O Si Si Si O O O O Si O O O O O O O Si O Si O Si O Si Si O O Si O Si O O O O O Si O O Si O Si Si O O Si O O O O Si Si O O O Si O Si O O O O O O O O Si O Si Si O Hf O O Hf O Hf O O Hf O Hf O O O O O Hf Hf O O Hf O O O O Hf O O Hf O O O O O O O Hf Hf O O O O Hf O Hf O Hf Hf O O Hf Hf Hf O O Hf O O Hf O Hf O O O O Hf O Hf O O O O O O O Ti O O Mo O O O Mo O Mo O O O O O Mo O O Mo O O O O Ti Mo O O", "tags": "011100011011011010010101011011011011110001000101111110110001100010011101221111111222212112211211212112111122122121222221122211212222211122112121111111111111111111111111111111", "positions_angstrom": [[1.367, 3.552, 9.218], [10.046, 3.227, 10.91], [6.844, 4.929, 9.736], [4.276, 4.256, 12.308], [2.68, 0.043, 7.423], [1.785, 3.06, 7.722], [7.221, 2.867, 6.107], [4.341, 9.522, 13.125], [6.664, 7.045, 15.041], [1.906, 1.447, 7.655], [6.624, 0.234, 12.481], [3.777, 8.142, 12.471], [5.672, 4.278, 8.81], [0.877, 0.964, 14.163], [4.729, 6.872, 12.8], [3.459, 10.0, 8.769], [2.817, 2.811, 14.112], [0.466, 3.497, 6.797], [2.461, 7.602, 8.749], [1.391, 2.368, 14.773], [6.526, 1.433, 5.706], [1.383, 7.495, 14.344], [8.234, 2.994, 7.459], [8.21, 0.608, 12.359], [9.153, 5.465, 6.729], [5.32, 5.492, 12.218], [5.718, 1.926, 15.739], [6.089, 9.77, 6.94], [9.038, 0.189, 11.012], [5.115, 0.45, 13.053], [8.081, 5.749, 9.048], [0.104, 10.306, 10.679], [0.919, 1.139, 10.275], [5.876, 3.805, 6.32], [1.39, 2.161, 21.592], [0.672, 9.803, 12.125], [5.952, 5.829, 10.78], [0.997, 2.716, 10.529], [10.291, 7.312, 8.042], [7.688, 7.738, 7.518], [4.943, 3.433, 7.631], [9.029, 10.388, 13.583], [8.811, 6.591, 7.85], [9.366, 3.856, 6.577], [3.839, 0.305, 6.276], [3.717, 8.384, 10.896], [5.399, 0.698, 6.672], [2.093, 3.024, 11.663], [9.207, 4.755, 12.723], [6.795, 3.05, 15.247], [2.325, 7.697, 13.047], [9.968, 4.874, 14.14], [8.732, 3.527, 11.745], [5.242, 8.067, 8.73], [7.534, 3.843, 10.724], [0.287, 3.529, 14.485], [3.756, 8.474, 9.301], [8.5, 3.417, 5.188], [6.584, 8.789, 8.107], [4.279, 1.584, 12.229], [0.432, 6.173, 14.235], [1.533, 9.385, 7.127], [3.312, 3.668, 7.42], [7.314, 9.8, 9.156], [5.09, 1.062, 14.568], [0.505, 9.265, 9.52], [5.182, 1.82, 7.862], [0.134, 10.122, 13.625], [8.308, 2.218, 12.595], [3.401, 2.913, 12.578], [1.046, 8.33, 8.306], [1.524, 2.236, 16.393], [8.466, 9.664, 24.278], [4.968, 0.6, 25.805], [5.262, 0.381, 18.782], [1.684, 8.831, 20.441], [5.76, 7.042, 20.293], [8.095, 3.246, 16.825], [8.42, 7.232, 21.578], [6.707, 9.597, 20.664], [10.266, 0.962, 21.612], [10.213, 5.532, 23.996], [1.461, 4.413, 24.282], [3.216, 0.276, 23.994], [3.214, 5.524, 23.987], [10.381, 7.437, 19.892], [10.216, 0.281, 23.985], [8.568, 1.994, 21.863], [5.284, 2.356, 19.089], [6.716, 7.0, 25.378], [1.464, 0.598, 25.806], [3.557, 8.047, 21.041], [4.862, 9.15, 19.869], [1.461, 3.04, 25.756], [3.688, 2.58, 20.538], [9.515, 1.852, 16.947], [4.961, 3.042, 25.76], [8.363, 3.335, 20.303], [3.213, 2.998, 23.8], [1.513, 3.212, 18.879], [6.868, 0.726, 21.878], [8.463, 5.852, 25.812], [0.449, 8.808, 14.521], [1.475, 4.789, 22.177], [7.274, 2.758, 18.549], [1.515, 10.113, 22.175], [10.214, 8.255, 23.799], [6.715, 8.253, 23.795], [6.788, 5.937, 21.721], [10.215, 7.002, 25.384], [4.965, 5.85, 25.801], [10.1, 4.923, 20.195], [10.216, 3.005, 23.798], [8.599, 10.001, 22.132], [3.216, 6.997, 25.375], [3.215, 8.25, 23.791], [10.216, 1.748, 25.38], [6.717, 0.281, 23.988], [6.716, 1.746, 25.383], [3.102, 1.009, 21.837], [9.855, 2.022, 19.702], [8.466, 0.599, 25.806], [1.465, 9.664, 24.277], [3.215, 1.747, 25.384], [10.22, 6.146, 21.781], [4.933, 0.128, 22.202], [8.464, 8.294, 25.752], [3.154, 6.26, 21.871], [4.964, 8.292, 25.749], [8.467, 3.04, 25.754], [4.964, 4.409, 24.281], [6.716, 5.528, 23.99], [8.465, 4.416, 24.284], [4.945, 5.247, 22.237], [10.347, 9.894, 20.328], [8.432, 4.686, 22.155], [1.467, 8.292, 25.75], [4.966, 9.663, 24.278], [3.09, 10.368, 20.247], [8.628, 8.846, 20.312], [1.467, 5.851, 25.807], [1.344, 7.344, 21.856], [6.71, 3.002, 23.803], [6.009, 8.341, 18.309], [1.084, 0.373, 18.347], [8.703, 4.891, 15.231], [2.976, 8.518, 18.532], [6.18, 6.235, 18.674], [9.307, 4.416, 17.966], [6.82, 5.076, 16.976], [0.537, 1.914, 17.979], [6.549, 5.048, 13.237], [4.77, 2.657, 16.879], [4.956, 4.419, 18.701], [4.254, 4.763, 16.957], [2.361, 10.043, 16.266], [3.253, 8.704, 16.711], [2.589, 4.689, 16.878], [4.866, 4.936, 15.22], [8.153, 6.997, 18.532], [0.262, 6.614, 17.35], [7.718, 8.977, 16.078], [9.73, 6.096, 18.566], [4.613, 6.49, 17.453], [4.88, 9.228, 16.302], [6.873, 9.711, 17.307], [6.748, 0.974, 16.589], [7.147, 5.028, 19.959], [8.182, 9.879, 18.523], [2.436, 7.404, 15.617], [2.131, 3.692, 20.522], [6.764, 5.39, 15.041], [2.884, 5.295, 20.189], [6.406, 2.326, 20.773]]}, "structure_after_r2SCAN": {"cell_angstrom": [10.5, 10.5, 31.0], "elements": "O O Si O Si Si Si O O O O Si O O O O O O O Si O Si O Si O Si Si O O Si O Si O O O O O Si O O Si O Si Si O O Si O O O O Si Si O O O Si O Si O O O O O O O O Si O Si Si O Hf O O Hf O Hf O O Hf O Hf O O O O O Hf Hf O O Hf O O O O Hf O O Hf O O O O O O O Hf Hf O O O O Hf O Hf O Hf Hf O O Hf Hf Hf O O Hf O O Hf O Hf O O O O Hf O Hf O O O O O O O Ti O O Mo O O O Mo O Mo O O O O O Mo O O Mo O O O O Ti Mo O O", "tags": "011100011011011010010101011011011011110001000101111110110001100010011101221111111222212112211211212112111122122121222221122211212222211122112121111111111111111111111111111111", "positions_angstrom": [[1.367, 3.552, 9.218], [10.148, 3.177, 10.99], [6.87, 4.903, 9.738], [4.333, 4.322, 12.377], [2.68, 0.043, 7.423], [1.785, 3.06, 7.722], [7.221, 2.867, 6.107], [4.426, 9.569, 13.141], [6.626, 7.012, 15.111], [1.906, 1.447, 7.655], [6.73, 0.233, 12.536], [3.884, 8.182, 12.474], [5.672, 4.278, 8.81], [0.993, 0.968, 14.18], [4.866, 6.934, 12.814], [3.459, 10.0, 8.769], [2.886, 2.852, 14.116], [0.466, 3.497, 6.797], [2.461, 7.602, 8.749], [1.491, 2.375, 14.788], [6.526, 1.433, 5.706], [1.518, 7.506, 14.366], [8.234, 2.994, 7.459], [8.305, 0.629, 12.402], [9.153, 5.465, 6.729], [5.417, 5.521, 12.266], [5.974, 1.815, 15.849], [6.089, 9.77, 6.94], [9.113, 0.213, 11.048], [5.233, 0.482, 13.107], [8.081, 5.749, 9.048], [0.167, 10.308, 10.692], [1.022, 1.119, 10.301], [5.876, 3.805, 6.32], [1.761, 2.009, 21.681], [0.742, 9.791, 12.137], [6.015, 5.8, 10.807], [1.087, 2.697, 10.542], [10.291, 7.312, 8.042], [7.688, 7.738, 7.518], [4.943, 3.433, 7.631], [9.139, 10.422, 13.627], [8.811, 6.591, 7.85], [9.366, 3.856, 6.577], [3.839, 0.305, 6.276], [3.752, 8.401, 10.902], [5.399, 0.698, 6.672], [2.225, 3.019, 11.632], [9.322, 4.764, 12.726], [7.062, 2.959, 15.429], [2.446, 7.718, 13.069], [10.083, 4.892, 14.14], [8.811, 3.532, 11.76], [5.242, 8.067, 8.73], [7.624, 3.844, 10.722], [0.35, 3.525, 14.566], [3.756, 8.474, 9.301], [8.5, 3.417, 5.188], [6.584, 8.789, 8.107], [4.423, 1.643, 12.298], [0.577, 6.172, 14.246], [1.533, 9.385, 7.127], [3.312, 3.668, 7.42], [7.314, 9.8, 9.156], [5.259, 1.08, 14.635], [0.505, 9.265, 9.52], [5.182, 1.82, 7.862], [0.24, 10.126, 13.642], [8.367, 2.243, 12.636], [3.5, 2.95, 12.597], [1.046, 8.33, 8.306], [1.684, 2.211, 16.405], [8.839, 9.575, 24.379], [5.341, 0.511, 25.906], [5.628, 0.243, 18.932], [2.025, 8.665, 20.552], [6.117, 6.929, 20.432], [8.429, 3.357, 16.878], [8.798, 7.11, 21.695], [7.08, 9.425, 20.768], [10.612, 0.828, 21.675], [10.587, 5.443, 24.098], [1.835, 4.324, 24.383], [3.589, 0.187, 24.095], [3.588, 5.434, 24.088], [10.79, 7.311, 20.059], [10.589, 0.192, 24.087], [8.922, 1.854, 22.019], [5.668, 2.233, 19.153], [7.089, 6.91, 25.48], [1.837, 0.509, 25.908], [3.894, 7.878, 21.094], [5.23, 9.002, 19.978], [1.834, 2.951, 25.857], [4.073, 2.423, 20.627], [9.702, 1.814, 17.097], [5.334, 2.953, 25.861], [8.675, 3.196, 20.463], [3.587, 2.909, 23.901], [1.845, 3.043, 18.987], [7.242, 0.556, 21.961], [8.836, 5.763, 25.914], [0.582, 8.821, 14.553], [1.839, 4.635, 22.264], [7.633, 2.751, 18.586], [1.865, 9.982, 22.277], [10.588, 8.166, 23.9], [7.088, 8.164, 23.896], [7.149, 5.846, 21.811], [10.589, 6.913, 25.485], [5.338, 5.761, 25.902], [10.374, 4.826, 20.218], [10.589, 2.916, 23.9], [8.977, 9.872, 22.221], [3.589, 6.908, 25.476], [3.588, 8.16, 23.892], [10.59, 1.659, 25.481], [7.09, 0.192, 24.089], [7.089, 1.657, 25.485], [3.462, 0.848, 21.905], [10.157, 1.935, 19.823], [8.84, 0.509, 25.907], [1.838, 9.574, 24.378], [3.589, 1.658, 25.485], [10.579, 5.999, 21.844], [5.3, -0.035, 22.29], [8.838, 8.205, 25.853], [3.512, 6.099, 21.945], [5.338, 8.202, 25.85], [8.84, 2.951, 25.855], [5.338, 4.32, 24.382], [7.089, 5.439, 24.091], [8.839, 4.326, 24.385], [5.311, 5.113, 22.347], [10.698, 9.771, 20.384], [8.808, 4.561, 22.256], [1.84, 8.203, 25.851], [5.34, 9.574, 24.379], [3.434, 10.218, 20.329], [8.991, 8.685, 20.346], [1.84, 5.762, 25.909], [1.722, 7.182, 22.006], [7.083, 2.912, 23.904], [6.29, 8.173, 18.395], [1.281, 0.293, 18.33], [8.824, 4.966, 15.223], [3.122, 8.414, 18.597], [6.458, 6.027, 18.774], [9.831, 4.478, 17.8], [7.108, 5.123, 17.113], [0.777, 1.85, 18.014], [6.631, 5.041, 13.289], [5.045, 2.52, 17.029], [5.288, 4.293, 18.833], [4.457, 4.65, 17.11], [2.589, 10.032, 16.331], [3.401, 8.643, 16.782], [2.792, 4.564, 17.045], [5.035, 4.759, 15.366], [8.54, 6.942, 18.778], [0.629, 6.836, 17.507], [7.986, 8.73, 16.196], [10.128, 6.074, 18.622], [4.799, 6.342, 17.648], [5.064, 9.071, 16.444], [7.15, 9.531, 17.39], [6.921, 0.719, 16.611], [7.459, 4.887, 20.088], [8.472, 9.748, 18.594], [2.589, 7.392, 15.627], [2.502, 3.51, 20.602], [6.867, 5.38, 15.101], [3.218, 5.138, 20.267], [6.804, 2.151, 20.835]]}, "run_times": ["melt and quench of 2 cells with the learned potential PET-MAD, 64 runs (174 atoms): 2,381 to 6,620 s each on 4 vCPUs (AMD EPYC, Intel Xeon).", "r²SCAN relaxation, 127 runs (174 atoms): 99 to 1,526 s each on 16 vCPUs (AMD EPYC, Intel Xeon).", "HSE06 single point, 4 runs (174 atoms): 614 to 946 s each on 16 vCPUs (AMD EPYC, Intel Xeon)."]}